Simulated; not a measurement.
{"formula": "LiNbRuSn", "space_group": "F-43m", "property": "Mössbauer parameters", "of": {"nucleus": "119Sn"}, "method": {"name": "r²SCAN", "program": "dft", "known_error": "In our tests its isomer shifts missed 27 measured ones by 0.12 mm/s on average, and its splittings were typically a quarter off, and too large for tin(II)."}, "notes": ["The parameters are for atoms at rest. Velocities are for the γ ray of 23.87 keV.", "The isomer shift is against CaSnO₃ or SnO₂, from the density at the nucleus by a straight line that is fitted to the measured shifts of 27 sites. How well it ranks similar crystals hasn't been tested.", "The values leave out spin–orbit coupling.", "The remaining notes are on the crystal's structure and ground state.", "In an intermetallic compound, boride, carbide or silicide of a transition metal, the gap in r²SCAN can be too wide as well as too narrow."], "structure": {"cell": {"a": 6.305}, "sites": [["Li", "4a", 0, 0, 0], ["Nb", "4c", 0.25, 0.25, 0.25], ["Ru", "4b", 0.5, 0.5, 0.5], ["Sn", "4d", 0.75, 0.75, 0.75]], "relaxed_in": "r²SCAN", "starting_structure": "a calculated one from the Alexandria database"}, "values": {"sites": {"Sn": {"isomer_shift_mm_per_s": 1.32, "quadrupole_splitting_mm_per_s": 0}}}, "ground_state": {"method": "r²SCAN", "program": "dft", "energy_above_hull_meV_per_atom": 0, "magnetic_order": "none"}, "notes_on_the_results": {"notes": ["By Löwdin's projections, Sn's valence shell holds 1.24 s and 3.18 p electrons. These counts move charge from anions to cations, so they compare only between sites with like neighbours, and to about 0.03 electron. In a few test crystals an s electron was worth about +3.6 mm/s of shift, and a p electron −0.4."]}, "run_times": {"this_property": ["r²SCAN single point with electric field gradients (4 atoms, 9×9×9 k-mesh): 13 s on 4 vCPUs (Intel Xeon).", "r²SCAN single point (4 atoms, 9×9×9 k-mesh): 7 s on 4 vCPUs (Intel Xeon).", "Together these used 80 vCPU-seconds."]}}